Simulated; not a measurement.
{"material": "amorphous Ca₀.₇Be₀.₃O₁ on GaN", "family": "amorphous insulators on GaN and silicon carbide", "design": {"channel": "GaN", "host": "Ca", "guest": "Be", "share": 0.3, "nitrogen": 0}, "what": "one periodic stack of amorphous Ca₀.₇Be₀.₃O₁ and GaN(0001), with two interfaces", "formula": "Be19Ca44Ga120H18N120O72", "method": "Quenched from the melt with the learned potential PET-MAD, and partly relaxed in r²SCAN with the channel's inner planes held. The barriers use this stack's line-up, HSE06 edges for the channel, and dielectric-dependent PBE0 edges for the vibrating glass. The channel is two mirrored halves, whose backs are capped with hydrogen and face each other across a gap.", "check_against_measurements": {"summary": "Barriers for holes were compared with 18 photoemission values from three groups, mostly of simple oxides on GaN. A change of insulator within one group's values was 0.63 eV off, against 1.03 eV for predicting no change, but among the metal oxides alone it was hardly better than predicting no change. Barriers for electrons failed the same check (1.6 eV off, no better than no change), and oxynitrides, the interface's own dipole and the other properties are unchecked.", "properties": {"barrier for holes": {"bar": "missed, with an error in a change of 0.63 eV, where 0.5 was allowed and predicting no change gives 1.03", "least_change_taken_as_resolved": "0.65 eV"}}, "failed": {"barrier for electrons": "an error in a change of 1.63 eV, against a bar of 0.50 and 1.60 for predicting no change"}}, "known_limit": "Against 12 measured cases on GaN and SiC, ten of this method's conduction edges were within about 0.8 eV, as often high as low. MgO's was about 3 eV too low, and that of an oxide of Al and Ti 1.5 eV too high. So a change in the barrier for electrons between insulators was no better than predicting none.", "caveats": ["By our own rule, a cell is partly crystallised if its cations' strongest Bragg peak is over half a perfect crystal's. Glassy ones have 0.15 to 0.4 of it, and some lie between.", "The hybrid's gaps of these glasses can miss those of real films by about 2 eV either way. Silica's is 9.9 eV against a measured 8.9 (Afanas'ev and Stesmans, 2000), and MgO's barriers on GaN are 2.3 eV for holes and 0.1 for electrons, against a measured 1.2 and 2.8 (Supardan and colleagues, 2019)."], "quench_ps": 14.1, "partly_crystallised": false, "strongest_bragg_peak_of_the_cations": 0.214, "barriers_ev": {"electrons": 0.868, "holes": 1.401}, "r2scan_gap_at_one_k_point_ev": 2.151, "largest_force_left_ev_angstrom": 0.047, "structure_from_learned_potential": {"lattice_angstrom": [[9.567, 5.524, 0.0], [-9.567, 5.524, 0.0], [0.0, 0.0, 48.297]], "sites_fractional": [["Ga", 0.0001, 0.5016, 0.5859], ["Ga", 0.1763, 0.8333, 0.5802], ["Ga", 0.0072, 0.004, 0.5812], ["Ga", 0.1709, 0.3393, 0.5848], ["Ga", 0.3429, 0.6737, 0.5832], ["Ga", 0.337, 0.1712, 0.5807], ["Ga", 0.5049, 0.4997, 0.5795], ["Ga", 0.6666, 0.8337, 0.5786], ["Ga", 0.5045, 0.9999, 0.5801], ["Ga", 0.6608, 0.332, 0.5853], ["Ga", 0.8293, 0.6626, 0.5688], ["Ga", 0.8371, 0.1714, 0.5824], ["N", 0.1688, 0.662, 0.569], ["N", 0.3365, 0.0027, 0.5675], ["N", 0.1695, 0.1724, 0.5683], ["N", 0.3368, 0.5036, 0.569], ["N", 0.5007, 0.8341, 0.5659], ["N", 0.5037, 0.3328, 0.5665], ["N", 0.666, 0.6679, 0.5648], ["N", 0.8384, 0.0031, 0.568], ["N", 0.67, 0.1718, 0.5687], ["N", 0.8318, 0.4954, 0.5691], ["N", 0.0024, 0.8311, 0.5674], ["N", 0.0044, 0.3396, 0.5696], ["Ga", 0.1669, 0.6647, 0.5283], ["Ga", 0.3345, 0.0011, 0.5272], ["Ga", 0.1678, 0.169, 0.5278], ["Ga", 0.3326, 0.5003, 0.5283], ["Ga", 0.4986, 0.8329, 0.5266], ["Ga", 0.501, 0.3328, 0.5271], ["Ga", 0.6631, 0.6667, 0.5249], ["Ga", 0.8343, 0.0014, 0.5276], ["Ga", 0.6672, 0.1675, 0.5282], ["Ga", 0.8332, 0.4939, 0.527], ["Ga", 0.0039, 0.8368, 0.5261], ["Ga", 0.0015, 0.3344, 0.5288], ["N", 0.0, 0.5, 0.5139], ["N", 0.1667, 0.8333, 0.5139], ["N", 0.0, 0.0, 0.5139], ["N", 0.1667, 0.3333, 0.5139], ["N", 0.3333, 0.6667, 0.5139], ["N", 0.3333, 0.1667, 0.5139], ["N", 0.5, 0.5, 0.5139], ["N", 0.6667, 0.8333, 0.5139], ["N", 0.5, 0.0, 0.5139], ["N", 0.6667, 0.3333, 0.5139], ["N", 0.8333, 0.6667, 0.5139], ["N", 0.8333, 0.1667, 0.5139], ["Ga", 0.0, 0.5, 0.4734], ["Ga", 0.1667, 0.8333, 0.4734], ["Ga", 0.0, 0.0, 0.4734], ["Ga", 0.1667, 0.3333, 0.4734], ["Ga", 0.3333, 0.6667, 0.4734], ["Ga", 0.3333, 0.1667, 0.4734], ["Ga", 0.5, 0.5, 0.4734], ["Ga", 0.6667, 0.8333, 0.4734], ["Ga", 0.5, 0.0, 0.4734], ["Ga", 0.6667, 0.3333, 0.4734], ["Ga", 0.8333, 0.6667, 0.4734], ["Ga", 0.8333, 0.1667, 0.4734], ["N", 0.1667, 0.6667, 0.4601], ["N", 0.3333, 1.0, 0.4601], ["N", 0.1667, 0.1667, 0.4601], ["N", 0.3333, 0.5, 0.4601], ["N", 0.5, 0.8333, 0.4601], ["N", 0.5, 0.3333, 0.4601], ["N", 0.6667, 0.6667, 0.4601], ["N", 0.8333, 1.0, 0.4601], ["N", 0.6667, 0.1667, 0.4601], ["N", 0.8333, 0.5, 0.4601], ["N", 0.0, 0.8333, 0.4601], ["N", 1.0, 0.3333, 0.4601], ["Ga", 0.1667, 0.6667, 0.4196], ["Ga", 0.3333, 1.0, 0.4196], ["Ga", 0.1667, 0.1667, 0.4196], ["Ga", 0.3333, 0.5, 0.4196], ["Ga", 0.5, 0.8333, 0.4196], ["Ga", 0.5, 0.3333, 0.4196], ["Ga", 0.6667, 0.6667, 0.4196], ["Ga", 0.8333, 1.0, 0.4196], ["Ga", 0.6667, 0.1667, 0.4196], ["Ga", 0.8333, 0.5, 0.4196], ["Ga", 0.0, 0.8333, 0.4196], ["Ga", 1.0, 0.3333, 0.4196], ["N", 0.0, 0.5, 0.4064], ["N", 0.1667, 0.8333, 0.4064], ["N", 0.0, 0.0, 0.4064], ["N", 0.1667, 0.3333, 0.4064], ["N", 0.3333, 0.6667, 0.4064], ["N", 0.3333, 0.1667, 0.4064], ["N", 0.5, 0.5, 0.4064], ["N", 0.6667, 0.8333, 0.4064], ["N", 0.5, 0.0, 0.4064], ["N", 0.6667, 0.3333, 0.4064], ["N", 0.8333, 0.6667, 0.4064], ["N", 0.8333, 0.1667, 0.4064], ["Ga", 0.0, 0.5, 0.3658], ["Ga", 0.1667, 0.8333, 0.3658], ["Ga", 0.0, 0.0, 0.3658], ["Ga", 0.1667, 0.3333, 0.3658], ["Ga", 0.3333, 0.6667, 0.3658], ["Ga", 0.3333, 0.1667, 0.3658], ["Ga", 0.5, 0.5, 0.3658], ["Ga", 0.6667, 0.8333, 0.3658], ["Ga", 0.5, 0.0, 0.3658], ["Ga", 0.6667, 0.3333, 0.3658], ["Ga", 0.8333, 0.6667, 0.3658], ["Ga", 0.8333, 0.1667, 0.3658], ["N", 0.1667, 0.6667, 0.3526], ["N", 0.3333, 1.0, 0.3526], ["N", 0.1667, 0.1667, 0.3526], ["N", 0.3333, 0.5, 0.3526], ["N", 0.5, 0.8333, 0.3526], ["N", 0.5, 0.3333, 0.3526], ["N", 0.6667, 0.6667, 0.3526], ["N", 0.8333, 1.0, 0.3526], ["N", 0.6667, 0.1667, 0.3526], ["N", 0.8333, 0.5, 0.3526], ["N", 0.0, 0.8333, 0.3526], ["N", 1.0, 0.3333, 0.3526], ["H", 0.3333, 1.0, 0.3315], ["H", 0.1667, 0.1667, 0.3315], ["H", 0.3333, 0.5, 0.3315], ["H", 0.5, 0.8333, 0.3315], ["H", 0.6667, 0.6667, 0.3315], ["H", 0.6667, 0.1667, 0.3315], ["H", 0.8333, 0.5, 0.3315], ["H", 0.0, 0.8333, 0.3315], ["H", 1.0, 0.3333, 0.3315], ["Ga", 0.0053, 0.5074, 0.0002], ["Ga", 0.168, 0.83, 0.9988], ["Ga", 0.998, 0.9941, 0.9991], ["Ga", 0.1632, 0.3292, 0.0002], ["Ga", 0.332, 0.664, 0.0011], ["Ga", 0.335, 0.1674, 0.0013], ["Ga", 0.4954, 0.5015, 0.9984], ["Ga", 0.6684, 0.8342, 0.9968], ["Ga", 0.4949, 0.9969, 0.0015], ["Ga", 0.664, 0.3359, 0.9996], ["Ga", 0.8256, 0.6607, 0.9972], ["Ga", 0.8299, 0.168, 0.0002], ["N", 0.1693, 0.6695, 0.0148], ["N", 0.33, 0.9985, 0.0134], ["N", 0.1648, 0.1628, 0.0138], ["N", 0.3281, 0.4958, 0.0136], ["N", 0.5016, 0.8332, 0.0126], ["N", 0.4996, 0.3358, 0.013], ["N", 0.664, 0.6674, 0.0124], ["N", 0.8338, 0.0011, 0.0119], ["N", 0.6625, 0.1668, 0.0135], ["N", 0.832, 0.4984, 0.0125], ["N", 0.9973, 0.827, 0.0115], ["N", 0.9981, 0.3342, 0.0125], ["Ga", 0.1672, 0.6673, 0.0542], ["Ga", 0.3323, 0.9993, 0.0539], ["Ga", 0.166, 0.166, 0.0538], ["Ga", 0.333, 0.4992, 0.0537], ["Ga", 0.501, 0.8331, 0.0534], ["Ga", 0.5004, 0.3344, 0.0536], ["Ga", 0.6666, 0.667, 0.0527], ["Ga", 0.8332, 0.9996, 0.053], ["Ga", 0.6664, 0.1672, 0.0538], ["Ga", 0.8332, 0.5003, 0.0531], ["Ga", 0.9995, 0.8319, 0.0527], ["Ga", 0.0001, 0.3338, 0.0534], ["N", 0.0, 0.5, 0.067], ["N", 0.1667, 0.8333, 0.067], ["N", 0.0, 0.0, 0.067], ["N", 0.1667, 0.3333, 0.067], ["N", 0.3333, 0.6667, 0.067], ["N", 0.3333, 0.1667, 0.067], ["N", 0.5, 0.5, 0.067], ["N", 0.6667, 0.8333, 0.067], ["N", 0.5, 0.0, 0.067], ["N", 0.6667, 0.3333, 0.067], ["N", 0.8333, 0.6667, 0.067], ["N", 0.8333, 0.1667, 0.067], ["Ga", 0.0, 0.5, 0.1075], ["Ga", 0.1667, 0.8333, 0.1075], ["Ga", 0.0, 0.0, 0.1075], ["Ga", 0.1667, 0.3333, 0.1075], ["Ga", 0.3333, 0.6667, 0.1075], ["Ga", 0.3333, 0.1667, 0.1075], ["Ga", 0.5, 0.5, 0.1075], ["Ga", 0.6667, 0.8333, 0.1075], ["Ga", 0.5, 0.0, 0.1075], ["Ga", 0.6667, 0.3333, 0.1075], ["Ga", 0.8333, 0.6667, 0.1075], ["Ga", 0.8333, 0.1667, 0.1075], ["N", 0.1667, 0.6667, 0.1208], ["N", 0.3333, 1.0, 0.1208], ["N", 0.1667, 0.1667, 0.1208], ["N", 0.3333, 0.5, 0.1208], ["N", 0.5, 0.8333, 0.1208], ["N", 0.5, 0.3333, 0.1208], ["N", 0.6667, 0.6667, 0.1208], ["N", 0.8333, 1.0, 0.1208], ["N", 0.6667, 0.1667, 0.1208], ["N", 0.8333, 0.5, 0.1208], ["N", 0.0, 0.8333, 0.1208], ["N", 1.0, 0.3333, 0.1208], ["Ga", 0.1667, 0.6667, 0.1613], ["Ga", 0.3333, 1.0, 0.1613], ["Ga", 0.1667, 0.1667, 0.1613], ["Ga", 0.3333, 0.5, 0.1613], ["Ga", 0.5, 0.8333, 0.1613], ["Ga", 0.5, 0.3333, 0.1613], ["Ga", 0.6667, 0.6667, 0.1613], ["Ga", 0.8333, 1.0, 0.1613], ["Ga", 0.6667, 0.1667, 0.1613], ["Ga", 0.8333, 0.5, 0.1613], ["Ga", 0.0, 0.8333, 0.1613], ["Ga", 1.0, 0.3333, 0.1613], ["N", 0.0, 0.5, 0.1746], ["N", 0.1667, 0.8333, 0.1746], ["N", 0.0, 0.0, 0.1746], ["N", 0.1667, 0.3333, 0.1746], ["N", 0.3333, 0.6667, 0.1746], ["N", 0.3333, 0.1667, 0.1746], ["N", 0.5, 0.5, 0.1746], ["N", 0.6667, 0.8333, 0.1746], ["N", 0.5, 0.0, 0.1746], ["N", 0.6667, 0.3333, 0.1746], ["N", 0.8333, 0.6667, 0.1746], ["N", 0.8333, 0.1667, 0.1746], ["Ga", 0.0, 0.5, 0.2151], ["Ga", 0.1667, 0.8333, 0.2151], ["Ga", 0.0, 0.0, 0.2151], ["Ga", 0.1667, 0.3333, 0.2151], ["Ga", 0.3333, 0.6667, 0.2151], ["Ga", 0.3333, 0.1667, 0.2151], ["Ga", 0.5, 0.5, 0.2151], ["Ga", 0.6667, 0.8333, 0.2151], ["Ga", 0.5, 0.0, 0.2151], ["Ga", 0.6667, 0.3333, 0.2151], ["Ga", 0.8333, 0.6667, 0.2151], ["Ga", 0.8333, 0.1667, 0.2151], ["N", 0.1667, 0.6667, 0.2284], ["N", 0.3333, 1.0, 0.2284], ["N", 0.1667, 0.1667, 0.2284], ["N", 0.3333, 0.5, 0.2284], ["N", 0.5, 0.8333, 0.2284], ["N", 0.5, 0.3333, 0.2284], ["N", 0.6667, 0.6667, 0.2284], ["N", 0.8333, 1.0, 0.2284], ["N", 0.6667, 0.1667, 0.2284], ["N", 0.8333, 0.5, 0.2284], ["N", 0.0, 0.8333, 0.2284], ["N", 1.0, 0.3333, 0.2284], ["H", 0.3333, 1.0, 0.2495], ["H", 0.1667, 0.1667, 0.2495], ["H", 0.3333, 0.5, 0.2495], ["H", 0.5, 0.8333, 0.2495], ["H", 0.6667, 0.6667, 0.2495], ["H", 0.6667, 0.1667, 0.2495], ["H", 0.8333, 0.5, 0.2495], ["H", 0.0, 0.8333, 0.2495], ["H", 1.0, 0.3333, 0.2495], ["Ca", 0.004, 0.8927, 0.6921], ["Ca", 0.2408, 0.0406, 0.7456], ["Be", 0.6156, 0.6571, 0.8657], ["O", 0.9963, 0.8606, 0.9001], ["O", 0.7638, 0.8046, 0.7166], ["O", 0.9823, 0.1019, 0.6716], ["O", 0.4481, 0.6452, 0.6984], ["O", 0.1892, 0.1455, 0.7836], ["O", 0.6356, 0.0069, 0.7292], ["O", 0.5062, 0.0242, 0.9623], ["O", 0.647, 0.3024, 0.9603], ["Ca", 0.6554, 0.2287, 0.7128], ["O", 0.2475, 0.8393, 0.6765], ["Be", 0.7411, 0.9941, 0.8001], ["Be", 0.7295, 0.2319, 0.7737], ["Be", 0.0622, 0.5229, 0.9005], ["Ca", 0.0262, 0.2746, 0.8728], ["O", 0.1955, 0.8202, 0.9605], ["O", 0.0179, 0.9821, 0.6186], ["O", 0.8111, 0.0585, 0.8279], ["Ca", 0.8909, 0.6644, 0.872], ["O", 0.8126, 0.2834, 0.6788], ["Ca", 0.4144, 0.2972, 0.7027], ["Ca", 0.0466, 0.3238, 0.7294], ["Ca", 0.482, 0.3382, 0.935], ["O", 0.8047, 0.6386, 0.9597], ["O", 0.5039, 0.9164, 0.8966], ["O", 0.1566, 0.456, 0.7702], ["Ca", 0.9586, 0.4606, 0.7877], ["O", 0.1658, 0.5167, 0.6901], ["O", 0.4501, 0.489, 0.9048], ["O", 0.3143, 0.1661, 0.9623], ["O", 0.9239, 0.5443, 0.9039], ["O", 0.638, 0.3264, 0.6239], ["Be", 0.6465, 0.1615, 0.9614], ["Ca", 0.3269, 0.0099, 0.9355], ["Ca", 0.9977, 0.3207, 0.6528], ["Ca", 0.319, 0.3716, 0.7665], ["O", 0.1019, 0.5204, 0.8672], ["O", 0.4457, 0.2535, 0.8093], ["Ca", 0.1669, 0.7167, 0.7159], ["Ca", 0.9344, 0.1276, 0.9369], ["O", 0.4764, 0.4979, 0.9612], ["O", 0.0372, 0.5478, 0.9631], ["O", 0.3855, 0.7234, 0.7721], ["O", 0.6467, 0.8123, 0.6154], ["Ca", 0.158, 0.0102, 0.8715], ["O", 0.2005, 0.6497, 0.9175], ["O", 0.1824, 0.3555, 0.6233], ["Ca", 0.7854, 0.461, 0.6617], ["Ca", 0.6857, 0.4999, 0.7508], ["Be", 0.4914, 0.3426, 0.6305], ["Ca", 0.4568, 0.9507, 0.7651], ["O", 0.6615, 0.4473, 0.7045], ["O", 0.6908, 0.3362, 0.7857], ["O", 0.7233, 0.8534, 0.7901], ["O", 0.1711, 0.8234, 0.6179], ["Ca", 0.1842, 0.6646, 0.6462], ["O", 0.6249, 0.9213, 0.6601], ["O", 0.8432, 0.174, 0.6201], ["O", 0.7336, 0.7607, 0.8867], ["O", 0.4312, 0.3619, 0.66], ["Ca", 0.5544, 0.7261, 0.7417], ["O", 0.8667, 0.7008, 0.6652], ["Ca", 0.3429, 0.0017, 0.6403], ["O", 0.6519, 0.5533, 0.849], ["Ca", 0.4712, 0.0616, 0.8704], ["O", 0.9071, 0.0933, 0.7411], ["Ca", 0.6821, 0.9364, 0.8695], ["Ca", 0.811, 0.7172, 0.8143], ["Ca", 0.657, 0.1447, 0.6462], ["Ca", 0.8666, 0.3934, 0.9384], ["O", 0.8918, 0.0395, 0.8931], ["O", 0.2778, 0.3866, 0.7203], ["Ca", 0.0405, 0.1019, 0.8193], ["Ca", 0.9533, 0.7552, 0.6246], ["Ca", 0.5063, 0.6768, 0.8052], ["O", 0.5385, 0.5579, 0.7704], ["O", 0.3447, 0.931, 0.7253], ["O", 0.9338, 0.3355, 0.8297], ["O", 0.3724, 0.7001, 0.6218], ["Be", 0.299, 0.5153, 0.7029], ["O", 0.8254, 0.2816, 0.7485], ["O", 0.5345, 0.4919, 0.6157], ["O", 0.6733, 0.8436, 0.9587], ["O", 0.3216, 0.6612, 0.9632], ["O", 0.6732, 0.1795, 0.8488], ["O", 0.0287, 0.3622, 0.9138], ["Ca", 0.1901, 0.1778, 0.6487], ["Be", 0.7991, 0.1917, 0.8339], ["O", 0.6969, 0.0826, 0.7813], ["O", 0.1153, 0.6655, 0.7648], ["Be", 0.189, 0.6659, 0.9512], ["Ca", 0.7963, 0.0149, 0.699], ["O", 0.4811, 0.0907, 0.6807], ["Be", 0.3258, 0.993, 0.6952], ["Be", 0.1694, 0.1558, 0.9618], ["O", 0.0045, 0.8881, 0.8324], ["Ca", 0.3936, 0.5263, 0.6416], ["O", 0.5071, 0.975, 0.6175], ["Be", 0.5252, 0.2728, 0.7819], ["Be", 0.3073, 0.1257, 0.7976], ["O", 0.3028, 0.9885, 0.789], ["Ca", 0.2685, 0.4755, 0.9345], ["O", 0.4724, 0.2564, 0.7516], ["Be", 0.8792, 0.8943, 0.8947], ["O", 0.3831, 0.168, 0.8969], ["Ca", 0.677, 0.3703, 0.8314], ["O", 0.1495, 0.2853, 0.9621], ["O", 0.8795, 0.6743, 0.7743], ["O", 0.0458, 0.8259, 0.7344], ["Ca", 0.3165, 0.7234, 0.876], ["O", 0.523, 0.7109, 0.8513], ["Ca", 0.8326, 0.982, 0.6365], ["Ca", 0.4738, 0.8765, 0.6933], ["O", 0.7945, 0.1773, 0.9619], ["Ca", 0.3969, 0.3544, 0.8686], ["Ca", 0.6562, 0.6351, 0.6857], ["Ca", 0.9951, 0.7275, 0.9358], ["Be", 0.2285, 0.6158, 0.7692], ["Be", 0.9933, 0.4825, 0.8445], ["O", 0.0322, 0.0147, 0.961], ["O", 0.2661, 0.884, 0.8568], ["Ca", 0.1509, 0.815, 0.8178], ["Be", 0.7719, 0.0996, 0.7489], ["O", 0.1766, 0.2154, 0.855], ["O", 0.9802, 0.5164, 0.6242], ["Ca", 0.4939, 0.8432, 0.94], ["O", 0.234, 0.0686, 0.6952], ["Ca", 0.649, 0.6613, 0.9347], ["Ca", 0.8872, 0.8894, 0.7553], ["Be", 0.0153, 0.7246, 0.7588], ["O", 0.3566, 0.1896, 0.6183], ["O", 0.939, 0.574, 0.8302], ["Be", 0.5404, 0.853, 0.6295]]}, "structure_after_r2scan": {"lattice_angstrom": [[9.567, 5.524, 0.0], [-9.567, 5.524, 0.0], [0.0, 0.0, 48.297]], "sites_fractional": [["Ga", 0.999, 0.5006, 0.586], ["Ga", 0.1747, 0.8324, 0.5805], ["Ga", 0.0059, 0.0028, 0.5814], ["Ga", 0.1695, 0.3384, 0.5848], ["Ga", 0.3417, 0.6731, 0.5834], ["Ga", 0.336, 0.1705, 0.5807], ["Ga", 0.5041, 0.4986, 0.5795], ["Ga", 0.665, 0.8324, 0.5789], ["Ga", 0.5035, 0.9989, 0.5804], ["Ga", 0.6597, 0.331, 0.5854], ["Ga", 0.8291, 0.6622, 0.5688], ["Ga", 0.8361, 0.1704, 0.5828], ["N", 0.1679, 0.6616, 0.5691], ["N", 0.3357, 0.0019, 0.5677], ["N", 0.1685, 0.1716, 0.5685], ["N", 0.336, 0.503, 0.5692], ["N", 0.4997, 0.8334, 0.566], ["N", 0.503, 0.3319, 0.5665], ["N", 0.6655, 0.6672, 0.5651], ["N", 0.8372, 0.0022, 0.5683], ["N", 0.6691, 0.1709, 0.569], ["N", 0.8312, 0.4946, 0.5692], ["N", 0.0021, 0.8309, 0.5675], ["N", 0.0032, 0.3385, 0.5698], ["Ga", 0.167, 0.6647, 0.5284], ["Ga", 0.3345, 0.001, 0.5274], ["Ga", 0.1677, 0.169, 0.5279], ["Ga", 0.3324, 0.5003, 0.5284], ["Ga", 0.4985, 0.8329, 0.5267], ["Ga", 0.5009, 0.3326, 0.5271], ["Ga", 0.663, 0.6667, 0.5251], ["Ga", 0.8342, 0.0014, 0.5278], ["Ga", 0.6671, 0.1674, 0.5283], ["Ga", 0.8331, 0.4936, 0.5271], ["Ga", 0.004, 0.837, 0.5262], ["Ga", 0.0013, 0.3342, 0.5289], ["N", 0.0, 0.5, 0.5139], ["N", 0.1667, 0.8333, 0.5139], ["N", 0.0, 0.0, 0.5139], ["N", 0.1667, 0.3333, 0.5139], ["N", 0.3333, 0.6667, 0.5139], ["N", 0.3333, 0.1667, 0.5139], ["N", 0.5, 0.5, 0.5139], ["N", 0.6667, 0.8333, 0.5139], ["N", 0.5, 0.0, 0.5139], ["N", 0.6667, 0.3333, 0.5139], ["N", 0.8333, 0.6667, 0.5139], ["N", 0.8333, 0.1667, 0.5139], ["Ga", 0.0, 0.5, 0.4734], ["Ga", 0.1667, 0.8333, 0.4734], ["Ga", 0.0, 0.0, 0.4734], ["Ga", 0.1667, 0.3333, 0.4734], ["Ga", 0.3333, 0.6667, 0.4734], ["Ga", 0.3333, 0.1667, 0.4734], ["Ga", 0.5, 0.5, 0.4734], ["Ga", 0.6667, 0.8333, 0.4734], ["Ga", 0.5, 0.0, 0.4734], ["Ga", 0.6667, 0.3333, 0.4734], ["Ga", 0.8333, 0.6667, 0.4734], ["Ga", 0.8333, 0.1667, 0.4734], ["N", 0.1667, 0.6667, 0.4601], ["N", 0.3333, 1.0, 0.4601], ["N", 0.1667, 0.1667, 0.4601], ["N", 0.3333, 0.5, 0.4601], ["N", 0.5, 0.8333, 0.4601], ["N", 0.5, 0.3333, 0.4601], ["N", 0.6667, 0.6667, 0.4601], ["N", 0.8333, 1.0, 0.4601], ["N", 0.6667, 0.1667, 0.4601], ["N", 0.8333, 0.5, 0.4601], ["N", 0.0, 0.8333, 0.4601], ["N", 1.0, 0.3333, 0.4601], ["Ga", 0.1667, 0.6667, 0.4196], ["Ga", 0.3333, 1.0, 0.4196], ["Ga", 0.1667, 0.1667, 0.4196], ["Ga", 0.3333, 0.5, 0.4196], ["Ga", 0.5, 0.8333, 0.4196], ["Ga", 0.5, 0.3333, 0.4196], ["Ga", 0.6667, 0.6667, 0.4196], ["Ga", 0.8333, 1.0, 0.4196], ["Ga", 0.6667, 0.1667, 0.4196], ["Ga", 0.8333, 0.5, 0.4196], ["Ga", 0.0, 0.8333, 0.4196], ["Ga", 1.0, 0.3333, 0.4196], ["N", 0.0, 0.5, 0.4064], ["N", 0.1667, 0.8333, 0.4064], ["N", 0.0, 0.0, 0.4064], ["N", 0.1667, 0.3333, 0.4064], ["N", 0.3333, 0.6667, 0.4064], ["N", 0.3333, 0.1667, 0.4064], ["N", 0.5, 0.5, 0.4064], ["N", 0.6667, 0.8333, 0.4064], ["N", 0.5, 0.0, 0.4064], ["N", 0.6667, 0.3333, 0.4064], ["N", 0.8333, 0.6667, 0.4064], ["N", 0.8333, 0.1667, 0.4064], ["Ga", 0.0, 0.5, 0.3658], ["Ga", 0.1667, 0.8333, 0.3658], ["Ga", 0.0, 0.0, 0.3658], ["Ga", 0.1667, 0.3333, 0.3658], ["Ga", 0.3333, 0.6667, 0.3658], ["Ga", 0.3333, 0.1667, 0.3658], ["Ga", 0.5, 0.5, 0.3658], ["Ga", 0.6667, 0.8333, 0.3658], ["Ga", 0.5, 0.0, 0.3658], ["Ga", 0.6667, 0.3333, 0.3658], ["Ga", 0.8333, 0.6667, 0.3658], ["Ga", 0.8333, 0.1667, 0.3658], ["N", 0.1667, 0.6667, 0.3526], ["N", 0.3333, 1.0, 0.3526], ["N", 0.1667, 0.1667, 0.3526], ["N", 0.3333, 0.5, 0.3526], ["N", 0.5, 0.8333, 0.3526], ["N", 0.5, 0.3333, 0.3526], ["N", 0.6667, 0.6667, 0.3526], ["N", 0.8333, 1.0, 0.3526], ["N", 0.6667, 0.1667, 0.3526], ["N", 0.8333, 0.5, 0.3526], ["N", 0.0, 0.8333, 0.3526], ["N", 1.0, 0.3333, 0.3526], ["H", 0.3333, 1.0, 0.3315], ["H", 0.1667, 0.1667, 0.3315], ["H", 0.3333, 0.5, 0.3315], ["H", 0.5, 0.8333, 0.3315], ["H", 0.6667, 0.6667, 0.3315], ["H", 0.6667, 0.1667, 0.3315], ["H", 0.8333, 0.5, 0.3315], ["H", 0.0, 0.8333, 0.3315], ["H", 1.0, 0.3333, 0.3315], ["Ga", 0.0058, 0.508, 0.0002], ["Ga", 0.1689, 0.8309, 0.9989], ["Ga", 0.9975, 0.9943, 0.9993], ["Ga", 0.1644, 0.3299, 0.0001], ["Ga", 0.332, 0.6643, 0.0012], ["Ga", 0.3348, 0.1671, 0.0012], ["Ga", 0.496, 0.5021, 0.9987], ["Ga", 0.6681, 0.8341, 0.9972], ["Ga", 0.4958, 0.9973, 0.0016], ["Ga", 0.6638, 0.336, 0.9997], ["Ga", 0.8263, 0.661, 0.9974], ["Ga", 0.8305, 0.1688, 0.0004], ["N", 0.1697, 0.67, 0.0148], ["N", 0.3309, 0.9991, 0.0134], ["N", 0.1652, 0.1634, 0.0137], ["N", 0.3287, 0.4963, 0.0136], ["N", 0.5015, 0.8332, 0.0128], ["N", 0.4993, 0.3357, 0.013], ["N", 0.6649, 0.6676, 0.0125], ["N", 0.8337, 0.0018, 0.0121], ["N", 0.6632, 0.1675, 0.0136], ["N", 0.8322, 0.4984, 0.0125], ["N", 0.9981, 0.8277, 0.0116], ["N", 0.9993, 0.335, 0.0124], ["Ga", 0.1672, 0.6674, 0.0542], ["Ga", 0.3324, 0.9994, 0.0539], ["Ga", 0.1662, 0.1662, 0.0538], ["Ga", 0.3329, 0.4993, 0.0537], ["Ga", 0.5009, 0.8331, 0.0534], ["Ga", 0.5003, 0.3343, 0.0535], ["Ga", 0.6667, 0.6671, 0.0528], ["Ga", 0.8331, 0.9997, 0.053], ["Ga", 0.6664, 0.1673, 0.0539], ["Ga", 0.8332, 0.5003, 0.0531], ["Ga", 0.9995, 0.8319, 0.0527], ["Ga", 0.0003, 0.3339, 0.0533], ["N", 0.0, 0.5, 0.067], ["N", 0.1667, 0.8333, 0.067], ["N", 0.0, 0.0, 0.067], ["N", 0.1667, 0.3333, 0.067], ["N", 0.3333, 0.6667, 0.067], ["N", 0.3333, 0.1667, 0.067], ["N", 0.5, 0.5, 0.067], ["N", 0.6667, 0.8333, 0.067], ["N", 0.5, 0.0, 0.067], ["N", 0.6667, 0.3333, 0.067], ["N", 0.8333, 0.6667, 0.067], ["N", 0.8333, 0.1667, 0.067], ["Ga", 0.0, 0.5, 0.1075], ["Ga", 0.1667, 0.8333, 0.1075], ["Ga", 0.0, 0.0, 0.1075], ["Ga", 0.1667, 0.3333, 0.1075], ["Ga", 0.3333, 0.6667, 0.1075], ["Ga", 0.3333, 0.1667, 0.1075], ["Ga", 0.5, 0.5, 0.1075], ["Ga", 0.6667, 0.8333, 0.1075], ["Ga", 0.5, 0.0, 0.1075], ["Ga", 0.6667, 0.3333, 0.1075], ["Ga", 0.8333, 0.6667, 0.1075], ["Ga", 0.8333, 0.1667, 0.1075], ["N", 0.1667, 0.6667, 0.1208], ["N", 0.3333, 1.0, 0.1208], ["N", 0.1667, 0.1667, 0.1208], ["N", 0.3333, 0.5, 0.1208], ["N", 0.5, 0.8333, 0.1208], ["N", 0.5, 0.3333, 0.1208], ["N", 0.6667, 0.6667, 0.1208], ["N", 0.8333, 1.0, 0.1208], ["N", 0.6667, 0.1667, 0.1208], ["N", 0.8333, 0.5, 0.1208], ["N", 0.0, 0.8333, 0.1208], ["N", 1.0, 0.3333, 0.1208], ["Ga", 0.1667, 0.6667, 0.1613], ["Ga", 0.3333, 1.0, 0.1613], ["Ga", 0.1667, 0.1667, 0.1613], ["Ga", 0.3333, 0.5, 0.1613], ["Ga", 0.5, 0.8333, 0.1613], ["Ga", 0.5, 0.3333, 0.1613], ["Ga", 0.6667, 0.6667, 0.1613], ["Ga", 0.8333, 1.0, 0.1613], ["Ga", 0.6667, 0.1667, 0.1613], ["Ga", 0.8333, 0.5, 0.1613], ["Ga", 0.0, 0.8333, 0.1613], ["Ga", 1.0, 0.3333, 0.1613], ["N", 0.0, 0.5, 0.1746], ["N", 0.1667, 0.8333, 0.1746], ["N", 0.0, 0.0, 0.1746], ["N", 0.1667, 0.3333, 0.1746], ["N", 0.3333, 0.6667, 0.1746], ["N", 0.3333, 0.1667, 0.1746], ["N", 0.5, 0.5, 0.1746], ["N", 0.6667, 0.8333, 0.1746], ["N", 0.5, 0.0, 0.1746], ["N", 0.6667, 0.3333, 0.1746], ["N", 0.8333, 0.6667, 0.1746], ["N", 0.8333, 0.1667, 0.1746], ["Ga", 0.0, 0.5, 0.2151], ["Ga", 0.1667, 0.8333, 0.2151], ["Ga", 0.0, 0.0, 0.2151], ["Ga", 0.1667, 0.3333, 0.2151], ["Ga", 0.3333, 0.6667, 0.2151], ["Ga", 0.3333, 0.1667, 0.2151], ["Ga", 0.5, 0.5, 0.2151], ["Ga", 0.6667, 0.8333, 0.2151], ["Ga", 0.5, 0.0, 0.2151], ["Ga", 0.6667, 0.3333, 0.2151], ["Ga", 0.8333, 0.6667, 0.2151], ["Ga", 0.8333, 0.1667, 0.2151], ["N", 0.1667, 0.6667, 0.2284], ["N", 0.3333, 1.0, 0.2284], ["N", 0.1667, 0.1667, 0.2284], ["N", 0.3333, 0.5, 0.2284], ["N", 0.5, 0.8333, 0.2284], ["N", 0.5, 0.3333, 0.2284], ["N", 0.6667, 0.6667, 0.2284], ["N", 0.8333, 1.0, 0.2284], ["N", 0.6667, 0.1667, 0.2284], ["N", 0.8333, 0.5, 0.2284], ["N", 0.0, 0.8333, 0.2284], ["N", 1.0, 0.3333, 0.2284], ["H", 0.3333, 1.0, 0.2495], ["H", 0.1667, 0.1667, 0.2495], ["H", 0.3333, 0.5, 0.2495], ["H", 0.5, 0.8333, 0.2495], ["H", 0.6667, 0.6667, 0.2495], ["H", 0.6667, 0.1667, 0.2495], ["H", 0.8333, 0.5, 0.2495], ["H", 0.0, 0.8333, 0.2495], ["H", 1.0, 0.3333, 0.2495], ["Ca", 0.0022, 0.8981, 0.6925], ["Ca", 0.2402, 0.0446, 0.7464], ["Be", 0.6119, 0.665, 0.8663], ["O", 0.9905, 0.8663, 0.9007], ["O", 0.7631, 0.8115, 0.717], ["O", 0.9789, 0.1, 0.6721], ["O", 0.4457, 0.6462, 0.7001], ["O", 0.1897, 0.1513, 0.7844], ["O", 0.6303, 0.0064, 0.7301], ["O", 0.5093, 0.0246, 0.9626], ["O", 0.6442, 0.302, 0.9604], ["Ca", 0.6476, 0.2267, 0.7134], ["O", 0.2428, 0.8407, 0.6768], ["Be", 0.7375, 0.9974, 0.8006], ["Be", 0.7233, 0.2352, 0.7749], ["Be", 0.0617, 0.528, 0.9003], ["Ca", 0.0193, 0.2791, 0.8725], ["O", 0.1974, 0.8225, 0.9606], ["O", 0.0143, 0.9802, 0.6189], ["O", 0.8096, 0.0633, 0.8282], ["Ca", 0.8893, 0.6743, 0.8724], ["O", 0.809, 0.2822, 0.6797], ["Ca", 0.4087, 0.3004, 0.7028], ["Ca", 0.0397, 0.329, 0.7301], ["Ca", 0.4756, 0.3368, 0.935], ["O", 0.8067, 0.64, 0.9599], ["O", 0.4961, 0.9257, 0.8974], ["O", 0.149, 0.4593, 0.7705], ["Ca", 0.951, 0.4698, 0.7878], ["O", 0.1629, 0.5215, 0.6913], ["O", 0.4468, 0.4917, 0.905], ["O", 0.3117, 0.1614, 0.9622], ["O", 0.9255, 0.5521, 0.9037], ["O", 0.6351, 0.3247, 0.6241], ["Be", 0.648, 0.1634, 0.9615], ["Ca", 0.3332, 0.0093, 0.9347], ["Ca", 0.9931, 0.3216, 0.6525], ["Ca", 0.3119, 0.377, 0.767], ["O", 0.1005, 0.5255, 0.867], ["O", 0.4435, 0.2525, 0.8116], ["Ca", 0.1599, 0.7187, 0.7161], ["Ca", 0.9384, 0.1364, 0.9367], ["O", 0.4779, 0.4987, 0.9615], ["O", 0.0367, 0.5494, 0.9631], ["O", 0.3812, 0.7242, 0.7733], ["O", 0.6439, 0.8115, 0.6157], ["Ca", 0.1527, 0.0167, 0.8722], ["O", 0.2005, 0.6535, 0.9176], ["O", 0.1791, 0.3537, 0.6233], ["Ca", 0.7763, 0.4587, 0.6626], ["Ca", 0.679, 0.4971, 0.7516], ["Be", 0.4874, 0.3402, 0.6304], ["Ca", 0.4508, 0.9516, 0.7658], ["O", 0.6566, 0.4482, 0.7051], ["O", 0.6892, 0.341, 0.7879], ["O", 0.7187, 0.8561, 0.7904], ["O", 0.1683, 0.8227, 0.6182], ["Ca", 0.1815, 0.6649, 0.6467], ["O", 0.6211, 0.9193, 0.6606], ["O", 0.8404, 0.1716, 0.6205], ["O", 0.7276, 0.7676, 0.8876], ["O", 0.4276, 0.36, 0.66], ["Ca", 0.554, 0.7321, 0.7432], ["O", 0.8639, 0.7012, 0.6658], ["Ca", 0.3401, 0.0008, 0.6405], ["O", 0.6485, 0.5604, 0.8497], ["Ca", 0.4627, 0.0653, 0.8694], ["O", 0.9014, 0.0979, 0.7424], ["Ca", 0.6778, 0.9462, 0.8702], ["Ca", 0.8064, 0.7161, 0.8142], ["Ca", 0.6541, 0.1433, 0.6466], ["Ca", 0.8641, 0.399, 0.938], ["O", 0.8889, 0.0465, 0.8932], ["O", 0.271, 0.3866, 0.7209], ["Ca", 0.037, 0.1047, 0.8193], ["Ca", 0.9503, 0.753, 0.6249], ["Ca", 0.503, 0.6798, 0.8063], ["O", 0.5352, 0.5598, 0.7714], ["O", 0.3406, 0.9319, 0.7257], ["O", 0.9247, 0.3418, 0.8299], ["O", 0.3697, 0.6993, 0.6222], ["Be", 0.2948, 0.5176, 0.7038], ["O", 0.8157, 0.2837, 0.7493], ["O", 0.5305, 0.489, 0.6158], ["O", 0.6706, 0.8418, 0.9593], ["O", 0.3208, 0.6621, 0.9634], ["O", 0.6722, 0.1794, 0.8508], ["O", 0.0269, 0.3674, 0.9137], ["Ca", 0.1855, 0.1764, 0.6484], ["Be", 0.7952, 0.1947, 0.8341], ["O", 0.691, 0.0856, 0.7822], ["O", 0.1142, 0.6729, 0.7652], ["Be", 0.1886, 0.6683, 0.9514], ["Ca", 0.7937, 0.0211, 0.6997], ["O", 0.4784, 0.0894, 0.6808], ["Be", 0.3227, 0.9939, 0.6955], ["Be", 0.1682, 0.1543, 0.9618], ["O", 0.9986, 0.8907, 0.8329], ["Ca", 0.3908, 0.5244, 0.6413], ["O", 0.5047, 0.9738, 0.6179], ["Be", 0.524, 0.2757, 0.7842], ["Be", 0.3057, 0.1288, 0.7985], ["O", 0.2986, 0.9904, 0.79], ["Ca", 0.2663, 0.4783, 0.9342], ["O", 0.4734, 0.2568, 0.7535], ["Be", 0.8735, 0.8999, 0.895], ["O", 0.3772, 0.1707, 0.8968], ["Ca", 0.6786, 0.3747, 0.8336], ["O", 0.1535, 0.2872, 0.9619], ["O", 0.8753, 0.672, 0.7744], ["O", 0.0426, 0.8329, 0.7352], ["Ca", 0.3141, 0.7277, 0.8761], ["O", 0.5178, 0.7186, 0.8524], ["Ca", 0.8287, 0.979, 0.6371], ["Ca", 0.4693, 0.8753, 0.6938], ["O", 0.7969, 0.1818, 0.9621], ["Ca", 0.3935, 0.3594, 0.8684], ["Ca", 0.6552, 0.6406, 0.6869], ["Ca", 0.9973, 0.7346, 0.9359], ["Be", 0.2235, 0.6194, 0.7698], ["Be", 0.9904, 0.4892, 0.8446], ["O", 0.0287, 0.0163, 0.9613], ["O", 0.2571, 0.8852, 0.8578], ["Ca", 0.1455, 0.8177, 0.8185], ["Be", 0.7651, 0.1022, 0.7499], ["O", 0.1716, 0.2209, 0.8552], ["O", 0.9792, 0.5139, 0.6245], ["Ca", 0.4934, 0.8426, 0.9398], ["O", 0.2327, 0.0714, 0.6957], ["Ca", 0.6501, 0.6624, 0.9349], ["Ca", 0.8844, 0.8945, 0.7557], ["Be", 0.0127, 0.7293, 0.7591], ["O", 0.354, 0.1882, 0.6184], ["O", 0.9346, 0.5812, 0.8311], ["Be", 0.5371, 0.8515, 0.6298]]}, "definitions": "The barrier for holes is the channel's valence edge less the insulator's, and that for electrons is the insulator's conduction edge less the channel's. By our own rule, the glass's valence edge passes over one filled level for every 20 anions, which in oxides usually puts it 0.2 to 0.7 eV under the highest, and with nitrogen can put it further. Its conduction edge passes over up to as many empty levels that are spread over fewer than ten atoms.", "run_times": ["r²SCAN and HSE06 on the channel's crystal (4 atoms): 11 s on 16 vCPUs (Intel Xeon).", "melt, quench and vibrations of the glass with PET-MAD, 6 runs (120 atoms): 2,843 to 2,996 s each on 4 vCPUs (AMD EPYC).", "r²SCAN relaxation of the glass in the DFT code, 6 runs (120 atoms): 212 to 1,113 s each on 16 vCPUs (AMD EPYC, Intel Xeon).", "levels of the glass in the DFT code, once with HSE06 and twice with dielectric-dependent PBE0, 6 runs (120 atoms): 263 to 553 s each on 16 vCPUs (AMD EPYC, Intel Xeon).", "melt and quench of the insulator on the channel with PET-MAD, 10 runs (303 atoms): 1,235 to 3,299 s each on 16 vCPUs (AMD EPYC).", "r²SCAN relaxation of the stack in the DFT code, 10 runs (393 atoms): 587 to 1,064 s each on 16 vCPUs (AMD EPYC, Intel Xeon)."]}